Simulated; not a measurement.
{"formula": "Tl2Hg3S4", "space_group": "C2/c", "property": "relaxed structure and ground state", "method": {"name": "PBEsol", "program": "dft", "in_general": "The crystal is relaxed with density functional theory in a plane-wave PAW code, using PBEsol, a GGA functional, with spin. DFT starts from a learned potential's guess (PET-MAD or PET-OMat) where that lies near the starting structure, and from the starting structure too where the guess goes far. A few collinear magnetic orders are tried wherever a moment survives, and the relaxation keeps the starting symmetry unless such an order lowers it. All this is at 0 K, for perfectly ordered crystals, without zero-point energy, spin–orbit coupling, a Hubbard U or long-range dispersion forces.", "caveats": ["Spin–orbit coupling, which is left out, may narrow this gap. In our tests on 202 insulators with thallium, pooled over methods from PBE and r²SCAN to hybrids and G₀W₀, it took 0.15 eV off the gap in the median, and up to 1.0."]}, "values": {"volume_Å3_per_atom": 25.15, "density_g_per_cm3": 8.35, "formation_energy_eV_per_atom": -0.231, "band_gap_eV": 1.38, "least_direct_gap_eV": 1.61, "magnetic_order": "none"}, "structure": {"cell": {"a": 11.507, "b": 6.687, "c": 12.959, "beta": 114.79}, "sites": [["Tl", "8f", 0.1781, 0.0782, 0.052], ["Hg", "4e", 0, 0.1235, 0.25], ["Hg", "8f", 0.0596, 0.3867, 0.6512], ["S", "8f", 0.0869, 0.3485, 0.4268], ["S", "8f", 0.1805, 0.1111, 0.7553]], "relaxed_in": "PBEsol", "starting_structure": "a measured one from the Crystallography Open Database", "before_relaxation": {"space_group": "C2/c", "cell": {"a": 11.493, "b": 6.695, "c": 12.937, "beta": 114.98}, "sites": [["Tl", "8f", 0.174, 0.0785, 0.0494], ["Hg", "4e", 0, 0.1252, 0.25], ["Hg", "8f", 0.0616, 0.3869, 0.6522], ["S", "8f", 0.0871, 0.3527, 0.4256], ["S", "8f", 0.1787, 0.1093, 0.7566]]}}, "measured": ["Measured at an unlisted temperature: a = 11.493 Å, b = 6.695 Å, c = 12.937 Å and β = 114.98° (Johnsen et al., Chemistry of Materials, 2011; COD 4000817). The relaxed volume is 0.3% larger. In the measured cell, the relaxed fractional coordinates put every atom within 0.05 Å of its measured place."], "notes_on_the_results": {"notes": ["Relaxed Tl₂Hg₃S₄: space group C2/c, 18 atoms in the primitive cell, 25.15 Å³ per atom, 8.35 g/cm³", "Neighbours: Tl has 4 S at 2.91 to 3.23 Å, 1 Tl at 3.42 Å and 1 Hg at 3.55 Å [TlS₄, all to one side, with angles of 72 to 160°; 1 more S at 3.65 Å]. Hg1 has 4 S (2 at 2.57 and 2 at 2.58 Å) [HgS₄ tetrahedron, angles 105 to 113°]. Hg2 has 4 S (2 at 2.36, 1 at 3.06 and 1 at 3.10 Å, the nearest two 167° apart), 1 Hg at 3.37 Å and 1 Tl at 3.55 Å [HgS₄, with angles of 85 to 167°]. S1 has 3 Hg (1 at 2.36, 1 at 2.57 and 1 at 3.06 Å, the nearest two 97° apart) and 2 Tl at 3.02 and 3.23 Å. S2 has 3 Hg (1 at 2.36, 1 at 2.58 and 1 at 3.10 Å, the nearest two 101° apart) and 2 Tl at 2.91 and 3.13 Å.", "Formation energy: −0.231 eV per atom, from hcp Tl (space group P6_3/mmc), solid Hg (space group R-3m) and orthorhombic S₈ (space group Fddd).", "Magnetism: no moments survive from a start with parallel spins.", "Band gap (PBEsol): 1.38 eV, indirect, from a point near k = (0.72, 0.4, −0.24) to Γ. The least direct gap is 1.61 eV, at the zone-boundary point k = (0.5, 0.5, 0). Spin–orbit coupling, which is left out, may narrow this gap. In our tests on 202 insulators with thallium, pooled over methods from PBE and r²SCAN to hybrids and G₀W₀, it took 0.15 eV off the gap in the median, and up to 1.0. Here k is in the reciprocal axes of the conventional cell."]}, "run_times": {"this_calculation": ["PBEsol single point (18 atoms, 24 k-points, spin-polarised): 13 s on 4 vCPUs (AMD EPYC).", "PBEsol relaxation (18 atoms, 24 k-points, 10 steps): 32 s on 4 vCPUs (AMD EPYC).", "PBEsol relaxation (18 atoms, 96 k-points, 3 steps): 22 s on 16 vCPUs (Intel Xeon).", "PBEsol single point with band energies, 4 runs (18 atoms, 24 k-points): from 7 s (bands at 17 k-points) to 11 s (bands at 40 k-points) on 4 vCPUs (AMD EPYC), summing to 34 s.", "Together these used 11 vCPU-minutes."]}}